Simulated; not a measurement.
{"formula": "Hf2Ta5Fe6", "space_group": "R-3m", "property": "magnetic ground state among collinear orders", "method": {"name": "r²SCAN", "program": "dft", "known_error": "On metals of V to Ni other than oxides and halides in our tests, it told rightly whether a magnet has a net moment or is an antiferromagnet in 82 of 96, made strong magnets' net moments 14% too large on average, and gave moments to 13 of 22 that have no magnetic order. Its competing phases and elements may have used any of our builds. Put on one zero, their energies agreed within 0.13 meV per atom in nine of ten, but about one magnetic run in fifty ended in another state."}, "notes": ["The moments are spins alone, and a site's is that within a sphere whose radius is about 0.4 of its atom's shortest bond.", "A label such as Ta2 counts that element's sites, in the structure's order.", "The values with spin–orbit coupling rest on a further run, with no atom moved and the spins started along c. All the others leave it out.", "r²SCAN puts the magnetic metals Cr, Fe and Co too low in energy beside many of their compounds, so one that has been made can seem unstable, most of all where that element is among its competing phases.", "Plain r²SCAN's moments in the antiferromagnetic metals that we tested were about right where the measured ones are large, but 1 to 2 μB too high where those are about 2 μB or less. Plain r²SCAN also gives moments, small or large, to many metals that have no magnetic order."], "caution": "Some of these results are doubtful; see the notes after them.", "structure": {"cell": {"a": 4.979, "c": 27.676}, "sites": [["Hf", "6c", 0, 0, 0.3519], ["Ta", "3a", 0, 0, 0], ["Ta", "6c", 0, 0, 0.1672], ["Ta", "6c", 0, 0, 0.4543], ["Fe", "18h", 0.164, 0.836, 0.7445]], "relaxed_in": "r²SCAN", "starting_structure": "a calculated one, made by putting other elements into a structure from the Materials Project or the Crystallography Open Database and relaxing it with the learned potential PET-OMat"}, "values": {"magnetic_order": "antiferromagnetic", "kind_of_order_is_decided_in_this_method": true, "net_moment_μB_per_formula_unit": 0.0, "site_moments_μB": {"Hf": [0.12, -0.12], "Ta2": [0.23, -0.23], "Ta3": [0.14, -0.14], "Fe": [2.25, -2.25]}, "with_spin_orbit": {"sizes_of_spin_moments_μB": {"Ta": {"from": 0.0, "to": 0.22}, "Fe": 2.23}}, "without_it_on_the_same_k_points": {"sizes_of_spin_moments_μB": {"Ta": {"from": 0.0, "to": 0.23}, "Fe": 2.24}}, "list_of_orders": [{"order": "the ground state's order (spins opposed in none of the Fe–Fe pairs at 2.45 Å, none at 2.54 Å, all at 4.55 Å and none at 4.90 Å)", "energy_meV_per_magnetic_atom": -16.3}, {"order": "spins opposed in none of the Fe–Fe pairs at 2.45 Å, none at 2.54 Å, all at 4.55 Å and all at 4.90 Å", "energy_meV_per_magnetic_atom": -10.3}, {"order": "spins opposed in none of the Fe–Fe pairs at 2.45 Å, none at 2.54 Å, none at 4.55 Å and all at 4.90 Å", "energy_meV_per_magnetic_atom": -1.3}, {"order": "parallel spins", "energy_meV_per_magnetic_atom": 0}]}, "ground_state": {"method": "r²SCAN", "program": "dft", "energy_above_hull_meV_per_atom": 55}, "notes_on_the_results": {"notes": ["By their coarse meshes of k-points, the list's energies can be several meV off.", "Spins are parallel out to 4.31 Å, and opposed in all of the Fe–Fe pairs at 4.55 Å and in none at 4.92 Å. The spins form (001) layers 4.3 to 4.9 Å apart, two up and two down.", "This is the lowest state found from 19 collinear starts. The list's distances and energies, per Fe, are from rougher runs with fewer k-points, on the structure relaxed from parallel spins. With the two compared states relaxed and with the full k-points, this state lies 17.9 meV per Fe below parallel spins. The list leaves out further states, from +101 up."]}}